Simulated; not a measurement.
{"formula": "WS2", "space_group": "P6_3/mmc", "property": "a dopant's or impurity's charge states, levels and formation energy", "of": {"defect": "P on S's site"}, "series": ["Guests on S's site in WS2 (P6_3/mmc)", "P on S's site in different crystals"], "results": {"r²SCAN+rVV10": {"method": {"name": "r²SCAN+rVV10 supercell at one k-point, searched from several starting structures in PBEsol, corrected for its size, and set against HSE06's band edges, with the energies of the states that are stable or nearly so from a larger supercell of 114 atoms at four k-points", "program": "VASP 6.6.1 for the supercells and the alignment of the band edges, and our DFT code for the host's permittivities, gap in HSE06 and competing phases, with our own scripts for the search, the relaxations and the size correction", "known_error": "As it's run here, 23 levels of single acceptors were 0.20 eV from measured ones on average, or 48% of their mean depth, and mostly too deep. It gave no value for 1 more, which may be the harder ones. The tests of the method as it's run here weren't blind: the calculation, and our rules for which values count, were refined after results on those cases had been seen, though nothing was fitted to them. With earlier builds and no larger supercell, a blind test missed our pass mark on 15 acceptors, whose depths were 0.20 eV from measured ones on average (75% of the mean depth), and mostly too large. Formation energies were checked only for 8 interstitial 3d metals in Si, and were 0.43 eV (16%) from measured ones on average, and mostly too low.", "formation_energies": "They are VASP's, all raised by 0.01 eV, which is our DFT code's difference from it on single points at a charge of −1, each with its own elements. That is because VASP's PAW files here are lighter."}, "values": {"host_band_gap_in_HSE06_eV": 1.58, "stable_charges": [0, -1], "transition_levels": [{"charges": "0/-1", "rests_on": "a hydrogen-like model with r²SCAN's band mass", "above_valence_band_eV": 0.09, "below_conduction_band_eV": 1.49, "kind": "shallow acceptor"}], "formation_energy_with_fermi_level_at_valence_band_top_eV": {"0": 1.15, "-1": 1.25}, "formation_energy_with_fermi_level_in_mid_gap_eV": 0.46, "growth_for_these_energies": {"favours_the_defect": "most", "chemical_potentials_from_elements_at_0_K_eV": {"P": -0.39, "S": -1.13}, "in_equilibrium_with": ["solid WP₂ from the Materials Project"]}}, "bader_charges": {"method": "Bader's partition of r²SCAN+rVV10's density in our DFT code, on VASP's structures and spins, in units of e. They are usually much smaller than formal charges.", "by_the_cell's_charge": {"−1": {"guest": -0.58, "atom_that_it_replaces": -0.73, "nearest_neighbours": [{"element": "W", "count": 3, "mean_charge": 1.36, "in_the_perfect_crystal": 1.46}]}}}, "second_code": {"method": "Our DFT code repeated the stable states in r²SCAN+rVV10 as single points on VASP's structures and spins, with its own PAW files and its own energies of the elements. It then searched each for a lower electronic state, with the spin free and the atoms held. The structures, the band edges, any change in a larger supercell and any hydrogen-like estimate are taken from the first calculation, so those aren't checked.", "formation_energy_from_the_elements_in_mid_gap": {"VASP_eV": 1.19, "dft_eV": 1.2, "difference_as_percent": 0.5}, "search_by_charge": {"−1": "It found no state more than 0.05 eV lower."}}}, "HSE06": {"method": {"name": "HSE06 supercell at one k-point, with the atoms relaxed from where r²SCAN+rVV10 left them after a search in PBEsol, and corrected for its size, with r²SCAN+rVV10's changes of energy in a larger supercell of 114 atoms at four k-points", "program": "Our DFT code, after the semilocal runs in VASP 6.6.1, with our own scripts for the search, the relaxations and the size correction", "known_error": "As it's run here, 22 levels of single acceptors were 0.12 eV from measured ones on average, or 29% of their mean depth. It gave no value for 2 more, which may be the harder ones. The tests of the method as it's run here weren't blind: the calculation, and our rules for which values count, were refined after results on those cases had been seen, though nothing was fitted to them."}, "values": {"host_band_gap_eV": 1.59, "stable_charges": [0, -1], "transition_levels": [{"charges": "0/-1", "rests_on": "a hydrogen-like model with r²SCAN's band mass", "above_valence_band_eV": 0.09, "below_conduction_band_eV": 1.5, "kind": "shallow acceptor"}]}}, "DD-RSH-CAM": {"method": {"name": "DD-RSH-CAM supercell at one k-point, with the atoms relaxed from where r²SCAN+rVV10 left them after a search in PBEsol, and corrected for its size, with r²SCAN+rVV10's changes of energy in a larger supercell of 114 atoms at four k-points", "program": "Our DFT code, after the semilocal runs in VASP 6.6.1, with our own scripts for the search, the relaxations and the size correction", "known_error": "As it's run here, 20 levels of single acceptors were 0.53 eV from measured ones on average, or 122% of their mean depth, and mostly too deep. We count that as a miss. It gave no value for 4 more, which may be the harder ones. The tests of the method as it's run here weren't blind: the calculation, and our rules for which values count, were refined after results on those cases had been seen, though nothing was fitted to them."}, "values": {"host_band_gap_eV": 1.62, "stable_charges": [0, -1], "transition_levels": [{"charges": "0/-1", "above_valence_band_eV": 0.11, "below_conduction_band_eV": 1.51, "doubt": "Its hole may be widely spread, which in so small a cell makes it too deep"}]}}}, "agreement": "The functionals r²SCAN+rVV10, HSE06 and DD-RSH-CAM agree that this defect can turn negative (an acceptor level), and that it is stable at a charge of 0 and −1. A level counts here however deep it is, and needn't dope the crystal. The one level that can be compared is (0/−1): r²SCAN+rVV10, HSE06 and DD-RSH-CAM put it 6%, 6% and 7% of the way up their gaps, and differ by 1% of the gap. In r²SCAN+rVV10 and HSE06 it is taken as shallow, with a hydrogen-like model's depth. These results aren't independent: the hybrids start from r²SCAN+rVV10's structures and spins, or from each other's, and try no other charge, and r²SCAN+rVV10 takes HSE06's band edges.", "formation_energy_from_the_elements_in_mid_gap": {"about": "The guest comes from its element at 0 K, and any atom that it replaces returns to its own, so no compound limits their chemical potentials. The Fermi level is in the middle of HSE06's gap, and each method has its own lowest charge there. The elements have r²SCAN's structures and magnetic orders in each method, but for weak moments and moves worth under 0.05 eV, and any change that r²SCAN found in a larger supercell is added in each. Unless it's noted otherwise, the r²SCAN and rev-vdW-DF2 values are VASP's, shifted by our DFT code's difference from it on single points in r²SCAN. The HSE06 value comes from the same code and supercells as its levels, with no dispersion forces. The rev-vdW-DF2 value comes from single points in VASP on r²SCAN's structures and spins, at each charge within 0.5 eV of the lowest in r²SCAN. HSE06's and rev-vdW-DF2's formation energies haven't been checked against measurements.", "r²SCAN+rVV10": {"program": "VASP, shifted towards our DFT code", "charge": -1, "energy_eV": 1.2}, "HSE06": {"program": "our DFT code", "charge": -1, "energy_eV": 1.05, "by_charge_with_fermi_level_at_valence_band_top_eV": {"−1": 1.84}}, "rev-vdW-DF2": {"program": "VASP, shifted towards our DFT code", "charge": -1, "energy_eV": 1.13}, "agreement": {"on_the_sign": "they agree", "spread_eV": 0.15, "spread_as_percent_of_the_mean_size": 13}}, "explaining_quantities": {"about": "These are for the first supercell, and the charges that came out stable, except those whose energy is only an estimate. Each functional relaxes from the last one's structure, and stops once it's predicted to gain under 8 meV more (16 in r²SCAN, after its first step), so distances may be a few hundredths of an Å off its own minimum, or still the last one's. One k-point can split bonds that should be equal, by as much as 6% for a soft centre in a narrow gap, and so a splitting of that size doesn't show a real distortion. A guest's move off its site may be false too. Orbitals are Kohn–Sham ones at the supercell's one k-point, which misses the band edges, and count from that functional's own valence-band top with no correction for the cell's charge, so they aren't transition levels. The nearest atoms needn't all be bonded.", "host_band_edges_on_r²SCAN+rVV10's_structure_with_the_mean_potentials_aligned": {"r²SCAN+rVV10": {"valence_band_top_eV": 0.0, "conduction_band_bottom_eV": 1.15}, "HSE06": {"valence_band_top_eV": -0.25, "conduction_band_bottom_eV": 1.33}}, "host_static_permittivity_in_r²SCAN_principal_values": [5.4, 13.3, 13.3], "r²SCAN+rVV10": {"moments_and_shares": "within VASP's atomic spheres", "nearest_atoms_of_the_replaced_atom_Å": {"W": [2.4, 2.41, 2.41]}, "by_charge": {"-1": {"no_atom_moved_in_this_functional": true, "nearest_atoms_Å": {"W": [2.44, 2.45, 2.45]}, "guest_off_its_site_Å": 0.08, "largest_move_of_a_host_atom_Å": 0.01, "the_cell's_moment_μB": 0, "highest_filled_orbital": {"eV": -0.01, "percent_on_the_guest": 5}, "lowest_empty_orbital": {"eV": 1.58, "percent_on_the_guest": 0}}}}, "HSE06": {"moments_and_shares": "Hirshfeld's and Voronoi's, in our DFT code", "nearest_atoms_of_the_replaced_atom_Å": {"W": [2.39, 2.4, 2.4]}, "by_charge": {"-1": {"no_atom_moved_in_this_functional": true, "nearest_atoms_Å": {"W": [2.43, 2.44, 2.44]}, "guest_off_its_site_Å": 0.08, "largest_move_of_a_host_atom_Å": 0.01, "the_cell's_moment_μB": 0, "highest_filled_orbital": {"eV": -0.04, "percent_on_the_guest": 8}, "lowest_empty_orbital": {"eV": 2.03, "percent_on_the_guest": 0}}}}, "DD-RSH-CAM": {"moments_and_shares": "Hirshfeld's and Voronoi's, in our DFT code", "nearest_atoms_of_the_replaced_atom_Å": {"W": [2.39, 2.4, 2.4]}, "by_charge": {"0": {"nearest_atoms_Å": {"W": [2.41, 2.42, 2.43]}, "guest_off_its_site_Å": 0.06, "largest_move_of_a_host_atom_Å": 0.03, "the_cell's_moment_μB": 1, "moment_on_the_guest_μB": 0.1, "highest_filled_orbital": {"eV": -0.26, "percent_on_the_guest": 6}, "lowest_empty_orbital": {"eV": 0.26, "percent_on_the_guest": 10}}, "-1": {"nearest_atoms_Å": {"W": [2.43, 2.44, 2.44]}, "guest_off_its_site_Å": 0.08, "largest_move_of_a_host_atom_Å": 0.01, "the_cell's_moment_μB": 0, "highest_filled_orbital": {"eV": -0.03, "percent_on_the_guest": 9}, "lowest_empty_orbital": {"eV": 2.07, "percent_on_the_guest": 0}}}}}, "structure": {"host": {"relaxed_in": "r²SCAN+rVV10", "relaxed_by": "our DFT code", "cell": {"a": 3.17, "c": 12.494}, "sites": [["W", "2c", "1/3", "2/3", 0.25], ["S", "4f", "1/3", "2/3", 0.6249]], "starting_structure": "a measured one from the Crystallography Open Database"}, "defect_in_r²SCAN+rVV10": {"supercell_vectors_Å": [[9.511, 0.0, 0.0], [4.756, 8.237, 0.0], [0.0, 0.0, 12.494]], "the_16_nearest_atoms_from_the_guest_by_charge_Å": {"-1": [["W", -1.57, -0.9, 1.63], ["W", 1.58, -0.91, 1.63], ["W", 0.0, 1.83, 1.63], ["S", 3.16, 0.0, 0.07], ["S", 1.58, 2.74, 0.08], ["S", -3.16, 0.0, 0.07], ["S", -1.58, -2.74, 0.07], ["S", 1.58, -2.74, 0.08], ["S", -1.58, 2.74, 0.08], ["S", 0.0, 0.0, 3.19], ["S", -1.58, -0.91, -3.04], ["S", 0.0, 1.83, -3.05], ["S", 1.59, -0.91, -3.04], ["W", 0.0, -3.66, 1.63], ["W", -3.17, 1.84, 1.63], ["W", 3.18, 1.84, 1.63]]}}}, "notes": {"on all the methods": ["Charges from +1 to −1 were calculated, in a supercell of 54 atoms whose images lie 9.5 Å apart. There, at one mean-value k-point, away from Γ, VASP relaxed 21 defect structures with PBEsol, and then, with r²SCAN+rVV10, the best at each charge that the defect held. A relaxation stops, often at its first step in the second functional, once it is predicted to gain under 4 meV more in the first or 8 meV in the second (16 after its first step), and that gain is counted. One that runs out of steps may have up to 50 meV left. The size correction (after Kumagai and Oba) uses a static permittivity of 5.4 to 13.3 by axis. That correction takes the crystal as uniform, and served for the search's comparisons of sites, structures and spins in PBEsol and r²SCAN+rVV10, and for relaxation energies. For the formation energies and levels it was then replaced, in each functional and supercell, by a like correction for a Gaussian charge in a stack of dielectric slabs, one for each layer, with 0.8 Å of vacuum between them and the same overall permittivities. That includes a dipole across the nearest gap between layers, whose size was matched to the far atoms' potentials. None of the tests against measurements used the slabs. Of the structures in PBEsol, 12 began from random distortions, at charges of +1, 0 and −1. Where PBEsol left other forms near the best there, the lowest few were relaxed in r²SCAN+rVV10 too. That stage found no clearly lower state that is counted.", "Each layer's mean position in its plane was held, since in a supercell one defect can make whole layers slide, as it couldn't in a large crystal.", "Only the nearest neighbours are listed, so longer bonds may be left out.", "Every value leaves out spin–orbit coupling, which in r²SCAN+rVV10 narrows the host's gap by 0.05 eV (4%).", "The host was relaxed with its symmetry kept. On a coarser k-mesh that both codes took, VASP's gap with the supercell's PAW files differs from our DFT code's in HSE06 by +0.033 eV (+2.1%), and in DD-RSH-CAM by +0.042 eV (+2.6%). The conduction-band bottom is set by our DFT code's gap, so depths below it from VASP's cells would change by as much against VASP's own.", "DD-RSH-CAM's share of exact exchange comes from the electronic permittivity in r²SCAN, and wasn't made self-consistent. Fitted to the screening in the random-phase approximation on r²SCAN's bands, its inverse range is 1.40 Å⁻¹.", "The search can still miss a lower structure. In 91 settled defects of a random sample, twelve further random starting structures at each charge that they held lowered the least energy at some Fermi level by over 0.1 eV in 11, in r²SCAN's first supercell. The median of those falls was 0.4 eV (17% of the gap), and the largest 1.9 eV. Counting unstable charges too, 27 of 424 states fell by over 0.1 eV. This record's values include no such further random structures.", "To scale any error here, 0.1 eV is 6.3% of this crystal's gap in HSE06. The tests and other runs of ours that the methods' notes cite mostly used earlier builds of the programs."], "on r²SCAN+rVV10": ["Aligned by the mean electrostatic potential, HSE06's valence-band top lies 0.25 eV below r²SCAN+rVV10's, and its conduction-band bottom 0.19 eV above r²SCAN+rVV10's, whose gap is 1.15 eV with the supercell's settings. Unless it is said below, a deep level stays put while those edges move, so its depth changes by that edge's shift.", "With r²SCAN+rVV10, VASP also relaxed the states that are stable or nearly so in a larger supercell, of 114 atoms whose images lie 13.8 Å apart, and corrected them likewise. That changed their energies by −0.07 eV at +1, 0.00 eV at 0 and +0.02 eV at −1. In that cell they and the perfect crystal were last relaxed with four k-points in place of one, which by itself changed their energies by up to 0.01 eV, except that a state with a trapped or a widely spread carrier kept one, and takes that change from a state without it. The results include those changes, while the structures are the first cell's. Any other charge takes the change of the nearest one that was repeated. Counting from the valence-band top, the first cell alone gave (0/−1) shallow, about 0.094 eV from the valence-band top by a hydrogen-like model.", "The level (0/−1) is shallow: no deeper state of its hole was found by a search that began in PBEsol, and a hydrogen-like model with a calculated band mass of 0.67 free-electron masses binds it by roughly 0.094 eV.", "At a charge of −1, it has 3 W at 2.44 Å, where S had 3 W at 2.41 Å.", "With the Fermi level at the valence-band top, the formation energy is 1.57 eV at a charge of +1. By these runs that charge is never stable, and in a larger cell the defect may not keep it.", "With the Fermi level less than 0.33 eV below the conduction-band bottom its energy is below zero, so it would form until it had pushed the Fermi level back.", "The chemical potentials rest on energies at 0 K in r²SCAN+rVV10, by our DFT code, of the elements, the host and any competing phases, each relaxed within its symmetry and searched for lower magnetic states in small cells. Those phases were picked from lists of known and predicted crystals by earlier calculations and learned potentials' estimates, so one may have been missed. Unmeasured cells that seem to be only the host with a little of the guest weren't counted.", "The formation energy depends only on the difference between the two chemical potentials, and other pairs may give the same."], "on HSE06": ["Our DFT code then relaxed the perfect cell and three of the defect's structures in HSE06, on the same lattice but without dispersion forces. The perfect cell's atoms moved by up to 0.01 Å, which gained 0.04 eV, and the defect's structures were given the same moves beforehand. The valence-band top and the gap of 1.59 eV are HSE06's by our DFT code for the crystal's own cell, whose atoms were relaxed likewise, but on a k-mesh and with its symmetry kept. That widened the gap by 0.01 eV.", "At each structure's end our DFT code searched for a lower electronic state, with the net spin free. The atoms were held in that search, so it can miss a state that is lower only once they have moved. For the states that count it found none more than 0.03 eV lower.", "With r²SCAN+rVV10, VASP also relaxed the states that are stable or nearly so in a larger supercell, of 114 atoms whose images lie 13.8 Å apart, and corrected them likewise. That changed their energies by −0.07 eV at +1, 0.00 eV at 0 and +0.02 eV at −1. In that cell they and the perfect crystal were last relaxed with four k-points in place of one, which by itself changed their energies by up to 0.01 eV, except that a state with a trapped or a widely spread carrier kept one, and takes that change from a state without it. HSE06 wasn't run in that cell, and its energies at those charges are given the same changes. Any other charge takes the change of the nearest one that was repeated.", "As the Fermi level rises through the gap, the defect's charge goes from 0 to −1. (0/−1) is shallow: no deeper state of its hole was found, and a hydrogen-like model with a calculated band mass of 0.67 free-electron masses binds it by roughly 0.094 eV. No positive state was found to be stable in the gap (though the crossing (+1/−1) lies only 0.09 eV inside the valence band).", "Counting from the valence-band top, the study from r²SCAN+rVV10's energies, in HSE06's gap of 1.58 eV on r²SCAN's structure, has (0/−1) shallow, about 0.094 eV from the valence-band top by a hydrogen-like model.", "At a charge of −1, it has 3 W at 2.44 Å, where S had 3 W at 2.40 Å.", "The defect's own relaxation in HSE06 gained 0.00 eV at +1, 0.00 eV at 0 and 0.00 eV at −1.", "A shallow level's depth isn't the hybrid's own, since the model takes the mass and permittivity that the study in r²SCAN used."], "on DD-RSH-CAM": ["Our DFT code then relaxed the perfect cell and three of the defect's structures in DD-RSH-CAM, on the same lattice but without dispersion forces. The perfect cell's atoms moved by up to 0.01 Å, which gained 0.03 eV, and the defect's structures were given the same moves beforehand. The valence-band top and the gap of 1.62 eV are DD-RSH-CAM's by our DFT code for the crystal's own cell, whose atoms were relaxed likewise, but on a k-mesh and with its symmetry kept. That widened the gap by 0.01 eV. DD-RSH-CAM's share of exact exchange falls from 100% at short range to 9% at long range, which is the inverse of the crystal's electronic permittivity, and is half way between at 0.3 Å. Where a band edge is made of d levels whose shell isn't full, DD-RSH-CAM's gap can be far too wide: by 1 to 3 eV in the monoxides from MnO to NiO (Liu et al., 2020, J. Phys.: Condens. Matter 32, 015502). In our tests it is 0.7 eV too wide in TiO₂, whose shell is empty, and in LiCoO₂, whose cobalt has no moment, it is 6.5 eV where HSE06 gives 4.2.", "A carrier is widely spread in the hybrid. In so small a cell such a hole's exchange with itself and the size correction tend to make its level too deep, and it may really be shallow.", "At each structure's end our DFT code searched for a lower electronic state, with the net spin free. The atoms were held in that search, so it can miss a state that is lower only once they have moved. For the states that count it found none more than 0.03 eV lower.", "With r²SCAN+rVV10, VASP also relaxed the states that are stable or nearly so in a larger supercell, of 114 atoms whose images lie 13.8 Å apart, and corrected them likewise. That changed their energies by −0.07 eV at +1, 0.00 eV at 0 and +0.02 eV at −1. In that cell they and the perfect crystal were last relaxed with four k-points in place of one, which by itself changed their energies by up to 0.01 eV, except that a state with a trapped or a widely spread carrier kept one, and takes that change from a state without it. DD-RSH-CAM wasn't run in that cell, and its energies at those charges are given the same changes. Any other charge takes the change of the nearest one that was repeated.", "As the Fermi level rises through the gap, the defect's charge goes from 0 to −1. (0/−1) lies 0.11 eV above the valence-band top and 1.51 eV below the conduction-band bottom. No positive state was found to be stable in the gap (though the crossing (+1/0) lies only 0.15 eV inside the valence band).", "Counting from the valence-band top, the study from r²SCAN+rVV10's energies, in HSE06's gap of 1.6 eV, has (0/−1) shallow, about 0.094 eV from the valence-band top by a hydrogen-like model.", "At a charge of −1, it has 3 W at 2.44 Å, where S had 3 W at 2.40 Å. At a charge of 0, with one unpaired electron, it has 3 W at 2.42 Å, where S had 3 W at 2.40 Å.", "The defect's own relaxation in DD-RSH-CAM gained 0.01 eV at +1, 0.00 eV at 0 and 0.00 eV at −1. At a charge of 0 a carrier has a wide orbital, which in so small a cell gains up to 0.18 eV too much by exchange with itself, so it may be bound that much less."]}, "run_times": ["HSE06 single point, with a search for lower states, in our DFT code (54 atoms): 169 s on 8 vCPUs (AMD EPYC).", "HSE06 relaxation, with a search for lower states, in our DFT code (54 atoms): 97 s on 8 vCPUs (AMD EPYC).", "HSE06 band edges of the host in our DFT code (6 atoms): 5 s on 16 vCPUs (AMD EPYC).", "HSE06 relaxation of the host's own cell in our DFT code (6 atoms): 15 s on 8 vCPUs (AMD EPYC).", "HSE06 band edges of the host in our DFT code (6 atoms): 19 s on 8 vCPUs (AMD EPYC).", "HSE06 relaxation, with a search for lower states, in our DFT code, 3 runs (54 atoms): 13 to 30 s each on one H200.", "DD-RSH-CAM single point, with a search for lower states, in our DFT code (54 atoms): 373 s on 8 vCPUs (AMD EPYC).", "DD-RSH-CAM relaxation, with a search for lower states, in our DFT code (54 atoms): 121 s on 8 vCPUs (AMD EPYC).", "DD-RSH-CAM band edges of the host in our DFT code (6 atoms): 8 s on 16 vCPUs (AMD EPYC).", "DD-RSH-CAM relaxation of the host's own cell in our DFT code (6 atoms): 13 s on 8 vCPUs (AMD EPYC).", "DD-RSH-CAM band edges of the host in our DFT code (6 atoms): 12 s on 8 vCPUs (AMD EPYC).", "DD-RSH-CAM relaxation, with a search for lower states, in our DFT code, 3 runs (54 atoms): 23 to 43 s each on one H200.", "HSE06 single point of a reference in our DFT code, 2 runs (4 to 32 atoms): 23 to 120 s each on 8 vCPUs (Intel Xeon).", "r²SCAN+rVV10 single point, with a search for lower states, in our DFT code, 2 runs (54 atoms): 24 to 40 s each on 8 vCPUs (AMD EPYC, Intel Xeon).", "r²SCAN+rVV10 single point of a reference in our DFT code, 2 runs (4 to 32 atoms): 5 to 6 s each on 8 vCPUs (AMD EPYC, Intel Xeon)."]}